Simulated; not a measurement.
{"material": "amorphous Sc₀.₈Ca₀.₂O₁.₄ on In₂AsP", "family": "amorphous insulators on silicon, germanium and other cubic channels", "design": {"channel": "In2AsP", "host": "Sc", "guest": "Ca", "share": 0.2, "nitrogen": 0}, "what": "band alignment of amorphous Sc₀.₈Ca₀.₂O₁.₄ and In₂AsP(001), as the mean of 10 stacks", "method": "A stack is periodic, with two abrupt interfaces on In₂AsP(001), and has no native oxide, interlayer or hydrogen. No fixed charge is added. Both of the channel's faces end in In. The insulator has just enough extra anions to take the electrons of the faces' cut bonds. The channel is an unstrained, ordered cell of eight atoms, and not a random alloy. The insulator was melted and quenched between the faces by the learned potential PET-MAD, with every mass set to 25 u, under restraints that keep the channel whole, its back bonds free of anions, the anions apart and the film unpolarised. Then r²SCAN relaxed it for up to about eight steps at one k-point, with the channel's inner planes held, and lined up the two sides by the potentials at their atoms. The insulator's edges are medians over 6 cells of the glass alone, which PET-MAD quenched and r²SCAN relaxed. They are from PBE0 with 1/ε∞ of exact exchange, in one snapshot of PET-MAD's zero-point and 300 K vibrations. The channel's edges are HSE06's at r²SCAN's lattice, with the valence edge raised as spin–orbit coupling raises r²SCAN's. The code is our DFT code, but for the channel's lattice and spin–orbit shift and the glass's ε∞, which are VASP's. VASP is version 6.6.1, in our patched build r9 for the channel, and our patched build r10 for the permittivity. Stacks and cells of the glass are tested by their structures, with limits of our own, and those that fail are left out of the means. A stack fails if no chain of bonds leads through its insulator, if it holds a molecule of N₂, or if it partly crystallised. A cell of the glass fails for either of the last two reasons, and also counts as partly crystallised if neighbouring cations' bond-order vectors q₆ overlap by over 0.5 on average. One with a bond between two anions is also run in r²SCAN on 2×2×2 k-points, and fails unless it has a gap of at least 0.5 eV there. Any that fail several tests are counted under only one. The method's own check against measurements was made without these tests. In 1 of the 6 cells of the glass that count, the conduction edge passes over a different number of empty levels in the snapshot than at rest, so its shift with the vibrations is partly a change of level. PET-MAD gives forces in two ways, as the gradient of its energy and by a quicker direct prediction, which needn't agree with it. The glass alone was quenched with the gradient. The stacks, and the glasses in the method's own check against measurements, were quenched with the direct forces. On average, the middles of the stacks' films are 83% as dense as the glass. The optical permittivity is from r²SCAN in VASP.", "check_against_measurements": {"summary": "This method failed its check, against internal photoemission from one group on 12 channels and photoemission from seven groups on silicon. Between channels, a change in the insulator's conduction edge over the channel's valence edge was 0.68 eV off (root mean square), where 0.5 was allowed and predicting no change gives 0.70. A change of insulator was 0.69 eV off for electrons, against 0.64, and 0.87 for holes, against 0.92. Without silica, both were about twice as far off as predicting no change. Against internal photoemission, the conduction edges of insulators other than silica lay 0.5 eV too low on silicon, on average, and 0.5 eV too high on germanium. Barriers for holes were 0.7 eV too high on average, and Al₂O₃'s and HfO₂'s on silicon 0.9 to 2.3 eV too high. Nine of the alloy channels weren't compared, SiGe among them. The channel's gap, which the barrier for electrons subtracts, is unchecked, as are the density, the permittivity and the bonds.", "properties": {}}, "caveats": ["The potential feels no long-range field, and it sets where the ions near the interface end up, and so the interface's dipole. Melting eight pairs again in r²SCAN moved their mean barriers by up to 0.7 eV, and the standard errors leave that out.", "A stack has a gap if r²SCAN gives it over 0.3 eV at its one k-point. The others are averaged in, and the mean is unsound if they are the majority.", "By our own rule, a cell is partly crystallised if its cations' strongest Bragg peak is over half a perfect crystal's. Glassy ones have 0.15 to 0.4 of it, and some lie between.", "The hybrid's gaps of these glasses can miss those of real films by about 2 eV either way. Silica's is 9.9 eV against a measured 8.9 (Afanas'ev and Stesmans, 2000)."], "percent_of_stacks_with_a_gap": 100.0, "channel_gap_ev": 0.743, "values": {"electron_barrier_ev": 3.184, "hole_barrier_ev": 2.042, "insulator_gap_ev": 5.969, "density_g_cm3": 3.522, "optical_permittivity": 3.975}, "standard_errors_of_sampling": {"electron_barrier_ev": 0.125, "hole_barrier_ev": 0.109, "insulator_gap_ev": 0.071, "density_g_cm3": 0.015, "optical_permittivity": 0.023}, "standard_deviation_between_stacks_ev": 0.318, "with_the_glass_edges_from": {"r2scan": {"electron_barrier_ev": 2.462, "hole_barrier_ev": 1.165}, "hse06": {"electron_barrier_ev": 2.902, "hole_barrier_ev": 1.84}, "dielectric_dependent_pbe0_at_rest": {"electron_barrier_ev": 3.248, "hole_barrier_ev": 2.251}}, "tests_of_the_structures": {"stacks": {"calculated": 10, "passed": 10}, "cells_of_the_glass": {"calculated": 6, "passed": 6}}, "definitions": "The barrier for holes is the channel's valence edge less the insulator's, and that for electrons is the insulator's conduction edge less the channel's. By our own rule, the glass's valence edge passes over one filled level for every 20 anions, which in oxides usually puts it 0.2 to 0.7 eV under the highest, and with nitrogen can put it further. Its conduction edge passes over up to as many empty levels that are spread over fewer than ten atoms.", "run_times": ["r²SCAN and HSE06 on the channel's crystal in our DFT code (8 atoms): 118 s on 16 vCPUs (AMD EPYC).", "melt and quench of the insulator on the channel with PET-MAD, 10 runs (256 atoms): 795 to 1,354 s each on 16 vCPUs (Intel Xeon).", "r²SCAN relaxation of the stack in our DFT code, 10 runs (256 atoms): 349 to 762 s each on 16 vCPUs (Intel Xeon).", "melt, quench and vibrations of the glass with PET-MAD, on its energy's gradient, 6 runs (108 atoms): 4,487 to 4,565 s each on 4 vCPUs (AMD EPYC).", "r²SCAN relaxation of the glass in our DFT code, 6 runs (108 atoms): 86 to 330 s each on 16 vCPUs (AMD EPYC).", "levels of the glass in our DFT code, once with HSE06 and twice with dielectric-dependent PBE0, 6 runs (108 atoms): 200 to 431 s each on 16 vCPUs (AMD EPYC, Intel Xeon)."]}